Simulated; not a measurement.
{"formula": "NiCu2Au2", "space_group": "C2/m", "property": "electric field gradients and quadrupole couplings", "method": {"name": "r²SCAN", "program": "our DFT code", "known_error": "These runs use's own PAW data, which differ from the ground state's."}, "notes": ["The gradients are for atoms at rest. Vzz is the tensor's principal value of largest size. A coupling is the size of eQVzz/h, for the isotope's tabulated quadrupole moment Q (Stone, IAEA, INDC(NDS)-0833, 2021).", "Spin–orbit coupling is left out, which can move the gradients at and beside Au. In our tests it moved some heavy elements' by next to nothing, and Bi's in Bi₂Se₃ by over half."], "caution": "Some of these results are doubtful; see the notes after them.", "structure": {"cell": {"a": 8.327, "b": 3.82, "c": 5.897, "beta": 132.88}, "sites": [["Ni", "2a", 0, 0, 0], ["Cu", "4i", 0.1982, 0, 0.591], ["Au", "4i", 0.4083, 0, 0.1987]], "relaxed_in": "r²SCAN", "starting_structure": "a calculated one from the Alexandria database"}, "values": {"sites": {"Ni": {"Vzz_1e21_V_per_m2": -1.59, "asymmetry": 0.95, "isotope": "61Ni", "quadrupole_coupling_size_MHz": 6.24, "highest_NQR_line_MHz": 3.56}, "Cu": {"Vzz_1e21_V_per_m2": -0.66, "asymmetry": 0.96, "isotope": "63Cu", "quadrupole_coupling_size_MHz": 3.49, "highest_NQR_line_MHz": 1.99}, "Au": {"Vzz_1e21_V_per_m2": -2.41, "asymmetry": 0.27, "Vzz_axis": "at 41° to its shortest bond (to Cu)", "isotope": "197Au", "quadrupole_coupling_size_MHz": 31.9, "highest_NQR_line_MHz": 16.1}}}, "ground_state": {"method": "r²SCAN", "program": "our DFT code", "energy_above_hull_meV_per_atom": 75, "magnetic_order": "none"}, "notes_on_the_results": {"notes": ["By Löwdin's projections in our DFT code, Au's d orbitals hold 9.73 electrons, and dxy + dx²−y² − (dxz + dyz)/2 − dz² is 0.00, with z along the axis of Vzz. These counts move charge from anions to cations, so they compare only between sites with like neighbours, and to about 0.03 electron. A positive imbalance makes Vzz more positive, but uneven p orbitals, which aren't counted, often outweigh it.", "The gradient at Au is less sure than the known error says. Those of linear gold(I) were 11 to 38% too small, and those of square-planar gold(III) up to 1.9 mm/s off, most of all where the measured one is near zero.", "The gradient at Ni is less sure than the known error says. In our repeats of gradients over 0.3 × 10²¹ V/m² that passed our other checks, our DFT code's and VASP's sizes differed by over a quarter at 17 of 48 sites of Ni, against 4% of the sites of most other elements.", "At Ni and Cu, a coarser mesh of k-points may change the gradient by up to a quarter, or by 0.04 × 10²¹ V/m² where it is small.", "Where the asymmetry is near 1, Vzz's sign and axis say little."]}, "run_times": {"this_property": ["Our DFT code, r²SCAN single point with electric field gradients (5 atoms, 6,000 k-points): 48 s on 16 vCPUs (Intel Xeon).", "Our DFT code, r²SCAN single point with electric field gradients on a coarser k-mesh as a check (5 atoms, 2,808 k-points): 53 s on 4 vCPUs (Intel Xeon).", "Our DFT code, r²SCAN single point (5 atoms, 1,296 k-points): 43 s on 4 vCPUs (AMD EPYC).", "Together these used 19 vCPU-minutes."]}}